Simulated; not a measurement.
{"formula": "CdTiO3", "space_group": "R-3", "property": "Seebeck coefficient against doping and temperature", "of": {"carriers": "holes"}, "method": {"name": "Boltzmann equation at a constant relaxation time, on HSE06's bands with spin–orbit coupling, as our own script fitted them to its levels and r²SCAN's", "program": "The DFT code and BoltzTraP2 26.3.1", "known_error": "In our only tests with gaps over 1 eV in r²SCAN, on three oxides and TiCoSb, whose gaps reach 2.2 eV, it fell short of all 14 measured coefficients, typically by a third."}, "notes": ["BoltzTraP2 interpolated the bands from 320 k-points that symmetry leaves distinct, and misses further points near the edges by about 2 meV.", "Each mass is that of one parabolic band with as many holes and the same conductivity or Seebeck coefficient.", "The values without an axis are for grains of all orientations side by side.", "While one sign of carrier conducts, the coefficient depends on how the relaxation time changes with energy, and not on its length. The second set of values has scattering in proportion to the density of states, which in doped crystals missed measurements by more, nearly always falling short, and sometimes had the wrong sign.", "Doping only moves the Fermi level in the static crystal's bands, which is crude at 10²¹ per cm³. Phonon drag and polarons are left out, and whether the crystal can be so doped or so heated isn't calculated.", "The remaining notes are on the crystal's structure and ground state.", "In a wide-gap oxide of Ti, V, Nb, Ta, Mo or W, the gap in r²SCAN is typically 0 to 15% below the measured edge of absorption, by our tests."], "caution": "Some of these results are doubtful; see the notes after them.", "values": {"net_doping_per_cm3": [1e+18, 1e+19, 1e+20, 1e+21], "seebeck_coefficient_microvolt_per_K": {"300 K": [773, 575, 378, 187], "600 K": [837, 639, 441, 243], "900 K": [869, 670, 472, 274]}, "seebeck_coefficient_with_scattering_by_density_of_states_microvolt_per_K": {"300 K": [715, 517, 321, 141], "600 K": [803, 605, 407, 214], "900 K": [848, 649, 451, 255]}, "seebeck_coefficient_by_axis_microvolt_per_K": {"a": {"300 K": [773, 575, 378, 186], "600 K": [836, 637, 439, 241], "900 K": [864, 666, 468, 269]}, "c": {"300 K": [773, 575, 377, 188], "600 K": [841, 643, 445, 248], "900 K": [880, 682, 483, 286]}}, "conductivity_over_relaxation_time_1e18_per_ohm_m_s": {"300 K": [0.015, 0.15, 1.5, 14], "600 K": [0.011, 0.11, 1.1, 11], "900 K": [0.0091, 0.091, 0.91, 8.8]}, "conductivity_over_relaxation_time_by_axis_1e18_per_ohm_m_s": {"a": {"300 K": [0.016, 0.16, 1.6, 15], "600 K": [0.012, 0.12, 1.2, 12], "900 K": [0.0098, 0.098, 0.98, 9.4]}, "c": {"300 K": [0.012, 0.12, 1.2, 11], "600 K": [0.0094, 0.094, 0.94, 9.0], "900 K": [0.0078, 0.078, 0.77, 7.5]}}, "fermi_level_below_the_valence_band_top_eV": {"300 K": [-0.17, -0.11, -0.05, 0.02], "600 K": [-0.4, -0.28, -0.16, -0.03], "900 K": [-0.64, -0.46, -0.28, -0.1]}, "conductivity_mass_in_electron_masses": {"300 K": [1.9, 1.9, 1.9, 2.0], "600 K": [2.5, 2.5, 2.5, 2.6], "900 K": [3.1, 3.1, 3.1, 3.2]}, "seebeck_mass_in_electron_masses": {"300 K": [8.7, 8.7, 8.7, 8.6], "600 K": [7.2, 7.2, 7.1, 6.9], "900 K": [6.1, 6.1, 6.1, 5.9]}, "highest_power_factor_over_relaxation_time_1e10_W_per_m_K2_s": {"300 K": 49, "600 K": 65, "900 K": 66}, "doping_at_that_power_factor_per_cm3": {"300 K": 1e+21, "600 K": 1e+21, "900 K": 1e+21}, "seebeck_coefficient_at_that_power_factor_microvolt_per_K": {"300 K": 187, "600 K": 243, "900 K": 274}, "gap_of_these_bands_eV": 4.65}, "structure": {"cell": {"a": 5.247, "c": 14.866}, "sites": [["Cd", "6c", 0, 0, 0.1368], ["Ti", "6c", 0, 0, 0.3505], ["O", "18f", 0.0112, 0.3896, 0.9259]], "relaxed_in": "r²SCAN", "starting_structure": "a calculated one from the Materials Project"}, "ground_state": {"method": "r²SCAN", "program": "dft", "energy_above_hull_meV_per_atom": 0, "magnetic_order": "none"}, "notes_on_the_results": {"notes": ["The bands are r²SCAN's, corrected by a fit to HSE06's own levels at 40 k-points. Near the edges the fit misses a point that is left out of it by about 2 meV, on average.", "The bands have a gap of 4.65 eV, against a gap of 3.52 eV in r²SCAN with spin–orbit coupling.", "Within 0.3 eV of their top, the valence bands have maxima at a point near k = (0.51, −0.48, 0.45) (6 valleys) and at a point near k = (0, 0, 0.57) (2 valleys, shared by 2 bands, 0.01 eV lower). Here k is in the reciprocal axes of the conventional cell. Valleys with a barrier of under 15 meV between them count as one.", "The highest power factor is sought among the dopings of 10¹⁷ to 10²¹ per cm³ that give the coefficient the carriers' own sign, and leave the Fermi level within 0.5 eV of the gap. At 300, 600 and 900 K it is still rising at one of those limits."]}, "run_times": {"this_property": ["r²SCAN+SOC single point with band energies, 6 runs (10 atoms, 98 k-points): from 7 s (bands at 10 k-points) to 30 s (bands at 100 k-points) on 16 vCPUs, summing to 98 s.", "Gaussian-process model of a hybrid's correction to the bands, 3 runs: 2 s each on 4 vCPUs (AMD EPYC), summing to 6 s.", "HSE06+SOC single point with band energies, 2 runs (10 atoms, 50 k-points, light settings): 73 s (bands at 12 k-points) and 78 s (bands at 18 k-points) on 16 vCPUs (AMD EPYC).", "BoltzTraP2, band interpolation and Boltzmann transport (10 atoms, 14 bands, 320 irreducible k-points): 9 s on 4 vCPUs (AMD EPYC).", "BoltzTraP2, band interpolation and search for valleys (10 atoms, 14 bands, 320 irreducible k-points): 2 s on 4 vCPUs (AMD EPYC).", "Together these used 68 vCPU-minutes."]}}